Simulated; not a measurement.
{"material": "amorphous SiO₂/largely crystalline HfO₂ with an oxide layer of 75% Ac and 25% Ce", "family": "dipole layers between amorphous silica and largely crystalline hafnia", "design": {"dopant": "Ac", "codopant": "Ce", "share": 25}, "added_cations_1e14_per_cm2": {"Ac": 5.44, "Ce": 1.81}, "method": "Learned potentials made this structure. NEP89 quenched the two films, and PET-MAD relaxed them, and then, with every mass set to 25 u, melted the middle of the stack at 5000 K, held it at 3200 K for 4.5 ps, cooled it to 1400 K in 9 ps and then to 100 K, and relaxed it. r²SCAN at 500 eV (PAW, Γ point, dipole correction) then relaxed it for up to 12 steps, towards 0.12 eV/Å. Atoms tagged 0 stayed where the potentials put them, and those tagged 2 moved as one body. The undoped stacks' and crystalline oxides' values were calculated beforehand in the DFT code, with the same PAW files. A threshold shift is the vacuum step of a blank, which is the same stack with a layer of HfO₂, less this stack's.", "check_against_measurements": "This method missed its check: for six elements, differences between mean shifts were 0.32 V off, where 0.25 was allowed and predicting no change gives 0.44. That supports a large change's direction, and not its size. The other quantities are unchecked. No measured shift was compared for Ac. No measured shift was compared for Ce.", "limits": "There is no silicon channel, gate metal or fixed charge, and the layer was put at the interface by hand. The potentials have no explicit long-range electrostatics. PET-MAD's energies favour large dipoles more than r²SCAN's do, so it probably exaggerates differences between layers. The slab's free faces can set its gap. The melt's height is fixed by an assumed volume for each oxide, which the added thickness mostly repeats.", "note": "This is one small glass. Its step scatters from glass to glass by 0.6 to 1.2 V, depending on the layer, so only the mean of many is a prediction. A state's shares are as the DFT code divides it among the atoms, and another division would give other shares.", "zero_of_the_shifts": "The blank only adds HfO₂ to HfO₂, which should shift nothing, yet its vacuum step lies 0.26 ± 0.05 V from that of the stack with no layer, for an unknown cause. So the zero of these shifts is unsure by about that much, and those from the blank were mostly more negative than the measured ones.", "threshold_shift_of_all_cells_V": {"mean": -0.518, "standard_error": 0.067, "cells": 126, "mean_from_the_stack_with_no_layer": -0.249}, "r2SCAN": {"vacuum_step_hafnia_less_silica_eV": -0.202, "slab_gap_eV": 1.186, "highest_filled_state_shares": {"Si": 0.0, "O": 0.95, "Hf": 0.05, "Ac": 0.0, "Ce": 0.0}, "lowest_empty_state_shares": {"Si": 0.0, "O": 0.03, "Hf": 0.0, "Ac": 0.0, "Ce": 0.97}, "threshold_shift_V": -0.76, "largest_force_left_eV_per_angstrom": 0.08, "dopants": {"Ac": {"effective_coordination_number": 5.77, "oxygen_bond_angstrom": 2.531, "share_of_its_oxygens_on_Si": 0.41, "share_of_its_oxygens_on_Hf": 0.62}, "Ce": {"effective_coordination_number": 3.93, "oxygen_bond_angstrom": 2.153, "share_of_its_oxygens_on_Si": 0.5, "share_of_its_oxygens_on_Hf": 0.38}}, "Si_O_Si_bridges": 40, "oxygens_on_one_Si": 16, "O_O_bonds": 0}, "structure_from_the_learned_potentials": {"cell_angstrom": [10.5, 10.5, 30.0], "elements": "Si O Si O O Si Si O Si O O O O Si O Si O O O O Si O Si O O Si Si Si O O O O Si O O Si O O O Si O O O Si O Si O O O O O O O Si Si O O O O O O O Si Si Si O Si O O Si O O Hf Hf Hf Hf Hf O O O Hf Hf O Hf Hf O O O O O O Hf O O O O O O Hf Hf O Hf O O O O O O Hf O O O Hf O Hf O Hf Hf O O O O O Hf O Hf O O O O O Hf Hf O Hf Hf O O O O O O O O Ac O O O Ac Ce O Ac O Ac O O O O Ac O Ac O O Ce O", "tags": "111100101001000000000101111000010101001010100010101100110001111111110011222122222111221121121212111112121112121222121121221212121221122121112122111111111111111111111", "positions_angstrom": [[7.785, 5.066, 9.164], [6.034, 2.146, 11.634], [3.14, 1.078, 10.94], [3.681, 6.207, 17.856], [0.617, 8.298, 5.943], [5.634, 7.336, 8.623], [4.546, 8.243, 13.522], [6.863, 6.361, 9.073], [0.957, 5.571, 12.127], [8.092, 10.269, 8.019], [0.619, 5.64, 6.078], [4.964, 7.995, 9.908], [3.835, 1.949, 5.452], [0.667, 4.243, 6.908], [4.625, 6.351, 7.797], [8.202, 0.136, 6.424], [4.425, 3.103, 7.694], [7.179, 9.641, 5.612], [0.771, 4.534, 8.507], [8.822, 2.155, 8.653], [4.677, 1.736, 8.532], [7.49, 4.18, 10.532], [8.435, 2.931, 7.286], [2.4, 8.759, 9.898], [5.537, 4.579, 12.526], [2.052, 7.476, 14.523], [6.676, 3.625, 11.921], [1.352, 7.004, 6.538], [7.817, 1.752, 6.301], [5.42, 7.312, 5.451], [9.778, 3.491, 6.586], [10.317, 9.333, 10.422], [3.579, 0.453, 6.095], [6.958, 10.362, 13.77], [2.006, 3.444, 6.476], [3.784, 8.69, 10.716], [9.753, 10.49, 5.944], [1.272, 7.04, 8.172], [3.742, 7.933, 12.13], [5.799, 8.831, 6.017], [4.172, 10.264, 11.058], [2.869, 7.014, 5.99], [3.163, 1.577, 12.489], [7.788, 0.97, 9.067], [6.238, 1.427, 8.856], [0.658, 9.84, 6.44], [9.289, 5.753, 9.211], [2.009, 0.063, 5.886], [8.325, 8.908, 12.097], [0.725, 9.852, 8.049], [8.291, 0.56, 10.565], [1.607, 6.292, 13.476], [3.978, 0.544, 7.673], [3.627, 3.347, 6.298], [7.546, 8.828, 13.538], [1.681, 0.666, 10.32], [5.976, 8.555, 7.61], [4.214, 4.76, 5.699], [7.401, 4.099, 7.809], [1.145, 0.478, 16.266], [9.934, 5.195, 12.342], [3.851, 2.044, 9.889], [0.236, 3.506, 15.586], [0.438, 5.985, 9.177], [9.277, 10.046, 11.464], [3.717, 7.286, 14.57], [1.145, 9.756, 9.613], [6.13, 7.959, 13.354], [4.566, 9.791, 5.534], [4.319, 6.324, 6.194], [10.088, 0.452, 12.536], [1.054, 6.304, 10.639], [6.73, 4.47, 23.017], [9.318, 2.716, 24.116], [4.067, 9.719, 24.109], [5.381, 0.869, 13.015], [9.32, 9.716, 24.113], [8.171, 0.97, 24.541], [5.321, 6.217, 22.533], [2.6, 6.218, 22.728], [1.484, 4.47, 23.02], [7.693, 7.988, 19.271], [6.285, 6.323, 18.901], [0.433, 2.71, 20.244], [9.317, 6.215, 24.115], [5.361, 4.472, 24.492], [9.325, 3.76, 19.766], [1.215, 4.584, 20.828], [0.111, 7.971, 24.482], [3.772, 8.348, 19.651], [6.365, 0.89, 20.91], [1.484, 7.97, 23.012], [1.292, 9.607, 18.674], [8.169, 4.47, 24.544], [0.57, 2.616, 14.219], [0.11, 4.465, 24.49], [9.755, 0.851, 19.505], [1.343, 0.941, 20.938], [2.615, 0.696, 18.11], [5.575, 6.074, 16.995], [7.72, 0.915, 16.467], [6.733, 7.964, 23.014], [7.376, 5.025, 16.983], [2.597, 2.721, 22.732], [4.115, 0.85, 19.524], [8.879, 6.244, 19.023], [6.094, 7.746, 16.281], [0.072, 2.712, 22.534], [5.445, 2.528, 20.167], [7.851, 6.215, 22.722], [6.436, 8.086, 20.91], [5.318, 2.727, 22.532], [6.734, 0.969, 23.014], [2.597, 9.72, 22.72], [0.241, 9.738, 20.43], [5.36, 0.971, 24.481], [2.508, 7.928, 18.013], [5.195, 9.712, 20.352], [8.171, 7.962, 24.541], [3.447, 9.556, 17.162], [7.846, 2.721, 22.727], [2.92, 7.973, 24.539], [1.036, 6.667, 18.631], [4.068, 2.721, 24.118], [1.28, 7.925, 20.937], [1.481, 0.969, 23.014], [9.292, 8.278, 20.456], [2.92, 0.968, 24.54], [1.517, 7.398, 16.046], [0.069, 9.72, 22.528], [5.361, 7.97, 24.485], [3.189, 3.762, 17.47], [7.629, 4.527, 19.101], [2.92, 4.472, 24.549], [4.069, 6.22, 24.118], [0.059, 6.372, 20.306], [5.32, 9.715, 22.525], [1.553, 8.864, 13.878], [4.627, 4.465, 16.082], [6.451, 4.33, 20.792], [0.076, 6.214, 22.535], [3.688, 1.937, 16.929], [0.111, 0.964, 24.488], [7.843, 9.716, 22.732], [7.464, 3.117, 15.505], [6.623, 2.834, 18.618], [6.363, 9.502, 18.75], [7.858, 3.308, 13.019], [4.261, 6.052, 20.382], [9.54, 0.445, 17.383], [9.71, 4.711, 15.266], [3.617, 4.011, 13.741], [5.278, 2.115, 14.434], [9.977, 2.942, 11.942], [1.689, 4.052, 16.111], [8.82, 8.825, 17.714], [1.657, 2.517, 18.605], [4.308, 9.794, 13.975], [9.492, 6.857, 16.33], [1.819, 4.188, 12.041], [5.731, 10.058, 16.447], [9.812, 2.581, 16.571], [8.493, 8.273, 14.684], [1.468, 0.433, 14.229], [4.03, 3.828, 19.335]]}, "structure_after_r2SCAN": {"cell_angstrom": [10.5, 10.5, 30.0], "elements": "Si O Si O O Si Si O Si O O O O Si O Si O O O O Si O Si O O Si Si Si O O O O Si O O Si O O O Si O O O Si O Si O O O O O O O Si Si O O O O O O O Si Si Si O Si O O Si O O Hf Hf Hf Hf Hf O O O Hf Hf O Hf Hf O O O O O O Hf O O O O O O Hf Hf O Hf O O O O O O Hf O O O Hf O Hf O Hf Hf O O O O O Hf O Hf O O O O O Hf Hf O Hf Hf O O O O O O O O Ac O O O Ac Ce O Ac O Ac O O O O Ac O Ac O O Ce O", "tags": "111100101001000000000101111000010101001010100010101100110001111111110011222122222111221121121212111112121112121222121121221212121221122121112122111111111111111111111", "positions_angstrom": [[7.762, 5.058, 9.153], [5.825, 2.132, 11.481], [3.008, 1.057, 10.869], [3.1, 6.34, 17.544], [0.617, 8.298, 5.943], [5.634, 7.336, 8.623], [4.414, 8.181, 13.494], [6.863, 6.361, 9.073], [0.723, 5.525, 11.974], [8.092, 10.269, 8.019], [0.619, 5.64, 6.078], [4.944, 8.028, 9.875], [3.835, 1.949, 5.452], [0.667, 4.243, 6.908], [4.625, 6.351, 7.797], [8.202, 0.136, 6.424], [4.425, 3.103, 7.694], [7.179, 9.641, 5.612], [0.771, 4.534, 8.507], [8.822, 2.155, 8.653], [4.677, 1.736, 8.532], [7.396, 4.133, 10.457], [8.435, 2.931, 7.286], [2.351, 8.738, 9.857], [5.463, 4.534, 12.501], [1.797, 7.472, 14.281], [6.544, 3.563, 11.82], [1.352, 7.004, 6.538], [7.817, 1.752, 6.301], [5.42, 7.312, 5.451], [9.778, 3.491, 6.586], [10.232, 9.247, 10.37], [3.579, 0.453, 6.095], [6.802, 10.336, 13.493], [2.006, 3.444, 6.476], [3.727, 8.666, 10.681], [9.753, 10.49, 5.944], [1.272, 7.04, 8.172], [3.663, 7.872, 12.058], [5.799, 8.831, 6.017], [4.067, 10.259, 11.01], [2.869, 7.014, 5.99], [2.961, 1.552, 12.4], [7.788, 0.97, 9.067], [6.238, 1.427, 8.856], [0.658, 9.84, 6.44], [9.258, 5.748, 9.113], [2.009, 0.063, 5.886], [8.207, 8.792, 11.988], [0.725, 9.852, 8.049], [8.268, 0.538, 10.555], [1.35, 6.239, 13.318], [3.978, 0.544, 7.673], [3.627, 3.347, 6.298], [7.37, 8.794, 13.419], [1.551, 0.638, 10.278], [5.976, 8.555, 7.61], [4.214, 4.76, 5.699], [7.401, 4.099, 7.809], [0.462, 0.398, 15.957], [9.697, 5.142, 12.058], [3.736, 2.011, 9.819], [-0.202, 3.508, 15.348], [0.395, 5.991, 9.137], [9.189, 9.93, 11.429], [3.455, 7.204, 14.43], [1.073, 9.7, 9.612], [5.989, 7.873, 13.26], [4.566, 9.791, 5.534], [4.319, 6.324, 6.194], [10.004, 0.33, 12.504], [0.961, 6.375, 10.585], [6.053, 4.594, 22.707], [8.64, 2.841, 23.806], [3.39, 9.843, 23.798], [5.213, 0.814, 12.852], [8.642, 9.84, 23.803], [7.493, 1.094, 24.231], [4.644, 6.342, 22.222], [1.922, 6.343, 22.418], [0.806, 4.594, 22.71], [7.079, 8.081, 18.991], [5.66, 6.471, 18.568], [-0.264, 2.8, 19.915], [8.639, 6.339, 23.805], [4.684, 4.596, 24.182], [8.609, 3.692, 19.281], [0.467, 4.698, 20.498], [-0.567, 8.096, 24.172], [3.183, 8.531, 19.285], [5.718, 1.042, 20.612], [0.806, 8.094, 22.702], [0.666, 9.732, 18.385], [7.492, 4.594, 24.234], [0.42, 2.609, 14.082], [-0.567, 4.589, 24.179], [9.091, 0.895, 19.213], [0.701, 1.046, 20.626], [1.951, 0.832, 17.903], [4.99, 6.29, 16.653], [7.164, 1.017, 16.224], [6.055, 8.089, 22.703], [6.842, 5.259, 16.678], [1.919, 2.846, 22.422], [3.542, 0.965, 19.153], [8.264, 6.299, 18.843], [5.441, 8.015, 16.018], [-0.605, 2.836, 22.224], [4.803, 2.676, 19.865], [7.174, 6.34, 22.412], [5.766, 8.18, 20.612], [4.64, 2.852, 22.222], [6.056, 1.094, 22.704], [1.919, 9.844, 22.41], [-0.41, 9.849, 20.13], [4.682, 1.095, 24.17], [1.918, 8.078, 17.674], [4.609, 9.844, 20.052], [7.493, 8.086, 24.231], [2.722, 9.729, 16.776], [7.168, 2.845, 22.417], [2.243, 8.097, 24.229], [0.373, 6.864, 18.287], [3.39, 2.845, 23.808], [0.678, 8.054, 20.628], [0.804, 1.093, 22.704], [8.654, 8.376, 20.207], [2.243, 1.092, 24.229], [1.135, 7.47, 15.746], [-0.608, 9.845, 22.218], [4.684, 8.094, 24.175], [2.656, 3.889, 17.183], [6.97, 4.643, 18.762], [2.242, 4.597, 24.239], [3.391, 6.344, 23.808], [-0.547, 6.525, 20.016], [4.642, 9.839, 22.215], [1.455, 8.878, 13.566], [4.119, 4.532, 15.861], [5.819, 4.455, 20.476], [-0.602, 6.339, 22.225], [2.934, 2.013, 16.553], [-0.567, 1.089, 24.178], [7.166, 9.841, 22.421], [7.053, 3.262, 15.274], [5.894, 2.996, 18.253], [5.84, 9.661, 18.515], [7.723, 3.131, 12.859], [3.642, 6.222, 20.061], [8.906, 0.424, 17.081], [9.237, 4.659, 14.945], [3.37, 3.976, 13.511], [4.984, 2.016, 14.307], [9.822, 2.84, 11.748], [1.088, 4.251, 16.015], [8.268, 8.844, 17.491], [1.005, 2.598, 18.345], [4.16, 9.747, 13.856], [9.14, 6.774, 16.218], [1.576, 4.143, 11.836], [5.039, 10.395, 16.305], [9.348, 2.537, 16.254], [8.324, 8.334, 14.591], [1.236, 0.405, 14.144], [3.34, 3.928, 19.103]]}, "run_times": ["melt and quench of 2 cells with the learned potential PET-MAD, 64 runs (165 atoms): 2,107 to 7,137 s each on 4 vCPUs (AMD EPYC, Intel Xeon).", "r²SCAN relaxation, 128 runs (165 atoms): 450 to 18,720 s each on 16 vCPUs (AMD EPYC, Intel Xeon).", "HSE06 single point, 4 runs (165 atoms): 809 to 3,202 s each on 16 vCPUs (AMD EPYC, Intel Xeon)."]}